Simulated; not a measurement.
{"subject": "Diffusion of one W adatom on two layers of pseudomorphic Zn on Cu(100)", "series": ["Adatoms on two layers of pseudomorphic Zn on Cu(100), in which the adatom changes", "W adatoms on Cu(100), with a pseudomorphic cap beneath them, in which the cap changes"], "substrate": "The cell has Cu₆₄Zn₃₂ and one adatom, in 10.07 × 10.07 Å at 90°, and is 24.4 Å high. It was cut from the fcc crystal (a = 3.561 Å in r²SCAN+rVV10), with close-packed rows along x, and its lowest 32 atoms are held. The added element's arrangement is a chosen model, begun on the sites that continue the metal's own stacking, and wasn't compared with others, such as mixed, clustered or misfitted ones. The clean slab was relaxed in each semilocal method, also from one random shake, after which it distorted by up to 0.46 Å in r²SCAN+rVV10 (which lowers the cell by 0.77 eV). Each method keeps its own lowest structure, and the others' began from r²SCAN+rVV10's. The lowest site's slab was also relaxed without its adatom. It ended under that clean slab, by 0.09 eV in r²SCAN+rVV10 (with atoms moved by up to 1.0 Å), 0.05 eV in PBEsol (with atoms moved by up to 1.0 Å) and 0.15 eV in RPBE (with atoms moved by up to 1.0 Å). So there adsorption energies count from that reconstructed layer, which this cell's size may select, and whose arrangement the site may or may not share. The clean surface's other values, the changes from it and the names of places are of the first structure. No other reconstruction was tried, whatever the real face does.", "method": {"r²SCAN+rVV10": "Plane-wave PAW in the DFT code, with a cutoff of 450 eV (the middle of a smooth one), 3 × 3 k-points centred on Γ, Gaussian smearing of 0.15 eV extrapolated to zero, and a dipole correction. Spin is collinear, with a free moment. Each site and saddle is converged to 0.03 eV/Å on DFT's own forces, and each saddle's DFT curvature along its path is negative or nearly zero, unless a doubt says otherwise. Forces had an SCF tolerance of 1e-6 eV an atom, which is looser than the default. Each energy had the default, and the program's search for lower electronic states.", "PBEsol": "Converged in the same way at its own lattice constant (+0.1%), with a cutoff of 420 eV. r²SCAN+rVV10's points didn't give its barriers, so it had a search of its own, from those paths.", "RPBE": "Converged in the same way at its own lattice constant (+3.2%), with a cutoff of 420 eV. r²SCAN+rVV10's points didn't give its barriers, so it had a search of its own, from those paths.", "search": "The learned potential PET-MAD-S v1.6.0 and then PET-OMat-S v1.0.0, corrected to this case's 360 r²SCAN+rVV10 points, proposed the structures. From 9 unlike places it found 4 sites and traced 28 paths between sites, and 2 exchanges with one surface atom, of which DFT followed the lowest if it came within about 0.6 eV of the hops. Every energy here is DFT's, but which sites a saddle joins, and the stability of each point in other directions, rest on that corrected potential.", "left_out": "The energies have no zero-point or thermal part, and no spin–orbit coupling. The cell is neutral, and the surface has no defects but those named."}, "known_errors": ["No measurement on a strained, capped, alloyed or partly covered metal was compared. Against 87 measured barriers on flat faces, mostly of metals, r²SCAN+rVV10's median error is 26% (0.08 eV), more often too high than too low, which misses our mark of 20%. Between cases that share an adatom or a substrate and differ by over 0.1 eV, it has the right order in 169 of 186 pairs, with a mean error of 47% of the mean difference. The measurements have errors too, and those of different laboratories sometimes differ severalfold. On the 67 that all three have, the median errors are 25% in r²SCAN+rVV10, 26% in PBEsol and 19% in RPBE.", "Against 26 measured adsorption energies of metal atoms, nearly all on metals, r²SCAN+rVV10's median error is 26% (0.53 eV; always guessing the measured median gives 15%), and it binds too strongly in 21. That misses our mark of 10%.", "A harder search from other starts, begun on another potential, was made for 24 random cases of this sort. It changed none of 31 barriers by over 0.03 eV, and 2 more had a value in only one of the searches. Rearranged structures are only met by chance, and it met one over 0.1 eV below the usual search's lowest in 1 of those cases. In one its lowest site was 1.6 eV (20%) higher.", "In 15 random cases on flat metals, two more layers with a finer k-mesh and more vacuum changed barriers by a mean of 0.01 eV (2% of their mean size) and at most 0.03 eV, and adsorption energies by a mean of 0.04 eV (1% or less of their mean size) and at most 0.14 eV. In 1 case the larger cell gave no barrier. In one more the two cells' lowest sites were unlike structures, 2.8 eV apart.", "In 11 random cases on flat metals, a wider cell changed barriers by a mean of 0.01 eV (3% of their mean size) and at most 0.07 eV, and adsorption energies by a mean of 0.04 eV (1% of their mean size) and at most 0.11 eV. In one more the two cells' lowest sites were unlike structures, 1.1 eV apart."], "meanings": "An adsorption energy is from the clean slab and the free atom, and is negative where the atom binds. A barrier for hopping is the highest saddle on the lowest route that was found from the adatom's lowest site to a copy of it, less that site's energy. A structure counts as rearranged, and not as a site, if an atom of the slab has left its place, or if the adatom lies over 2 Å below where it would touch the slab from above (by covalent radii). In an exchange the adatom takes a surface atom's place, and that atom becomes the adatom. Its barrier also counts from the lowest site.", "doubts": ["Some of these results are doubtful; see the notes after them."], "energies_eV": {"barrier for exchange with a surface atom": {"r²SCAN+rVV10": 0.013, "PBEsol": 0.005, "RPBE": 0.002}, "adsorption energy": {"r²SCAN+rVV10": -3.763, "PBEsol": -4.541, "RPBE": -3.426}, "energy after an exchange, from the adatom's lowest site": {"r²SCAN+rVV10": -2.732}, "adsorption energy in the rearranged structure": {"r²SCAN+rVV10": -6.486}}, "not_found": ["RPBE has no barrier for hopping in the easiest direction, as it didn't converge on a saddle at the top of the path.", "The barrier for hopping in the easiest direction isn't given in r²SCAN+rVV10, as r²SCAN+rVV10's lowest route is at its top mostly a shift of the whole reconstructed layer, and not a move of the adatom. That route's top lies 0.57 eV above the site.", "The barrier for hopping in the easiest direction isn't given in PBEsol, as PBEsol's lowest route is at its top mostly a shift of the whole reconstructed layer, and not a move of the adatom. That route's top lies 0.51 eV above the site."], "agreement_between_methods": ["The adsorption energy spans 1.115 eV among these 3 methods, or 29% of their mean size.", "They agree on the sign of each energy that more than one of them gives."], "routes_in_r²SCAN+rVV10": {"barrier for exchange with a surface atom": "On the corrected potential the Zn atom that is pushed out ends 3.9 Å from where the adatom was."}, "sites_and_saddles_in_r²SCAN+rVV10": {"lowest site": {"nearest_neighbours_A": "1 Zn at 2.47, 1 Zn at 2.53, 1 Zn at 2.54, 2 Zn at 2.71", "height_over_the_clean_slab's_outermost_atom_A": 1.37, "most_displaced_atom_of_the_slab": "Zn, by 1.20 Å, with its neighbours 1 Zn at 2.62, 1 W at 2.71, 2 Zn at 2.73, 1 Zn at 2.75, 1 Zn at 2.78 Å", "adatom's_Bader_charge_e": 0.1, "adatom's_Hirshfeld_moment_muB": 2.36, "cell's_moment_muB": 2.15, "change_in_the_work_function_eV": -0.21, "atoms_around_the_adatom_A": "W 0.00 0.00 0.00; Zn 2.27 -0.01 -0.97; Zn -1.46 1.34 -1.58; Zn -1.46 -1.37 -1.57; Zn 1.02 -2.31 -0.98; Zn 1.03 2.30 -1.00; Zn 0.40 -0.02 -3.08; Zn -3.57 -0.02 -1.07"}, "saddle of the hop, whose barrier isn't given": {"energy_over_the_lowest_site_eV": 0.567, "nearest_neighbours_A": "1 Zn at 2.36, 2 Zn at 2.74, 4 Zn at 2.80", "height_over_the_clean_slab's_outermost_atom_A": 1.54, "most_displaced_atom_of_the_slab": "Zn, by 1.26 Å, with its neighbours 1 Zn at 2.50, 1 Zn at 2.55, 1 Zn at 2.68, 1 W at 2.80 Å", "adatom's_Bader_charge_e": 0.1, "adatom's_Hirshfeld_moment_muB": 2.36, "cell's_moment_muB": 2.49, "change_in_the_work_function_eV": -0.23, "adatom's_rough_share_of_the_motion_along_the_path": 0.15, "atoms_around_the_adatom_A": "W 0.00 0.00 0.00; Zn -0.01 0.00 -2.36; Zn -0.01 2.48 -1.17; Zn 0.00 -2.48 -1.17; Zn 2.36 -1.24 -0.86; Zn 2.36 1.26 -0.83; Zn -2.36 1.24 -0.86; Zn -2.36 -1.26 -0.84"}, "saddle of the exchange": {"energy_over_the_lowest_site_eV": 0.013, "nearest_neighbours_A": "1 Zn at 2.46, 1 Zn at 2.49, 1 Zn at 2.58, 1 Zn at 2.71, 1 Zn at 2.72", "height_over_the_clean_slab's_outermost_atom_A": 1.29, "most_displaced_atom_of_the_slab": "Zn, by 1.19 Å, with its neighbours 1 Zn at 2.43, 1 W at 2.46, 1 Zn at 2.46 Å", "adatom's_Bader_charge_e": 0.1, "adatom's_Hirshfeld_moment_muB": 2.24, "cell's_moment_muB": 2.03, "change_in_the_work_function_eV": -0.2, "adatom's_rough_share_of_the_motion_along_the_path": 0.19, "atoms_around_the_adatom_A": "W 0.00 0.00 0.00; Zn 2.27 0.30 -0.88; Zn -1.55 -1.13 -1.59; Zn -1.49 1.56 -1.42; Zn 1.31 -2.17 -0.95; Zn 0.87 2.46 -0.79; Zn 0.39 0.26 -2.93; Zn -3.61 0.24 -0.97; Zn -1.12 -3.54 -1.33; Zn 0.08 -2.21 -3.49"}, "end of the exchange": {"energy_over_the_lowest_site_eV": -2.732, "nearest_neighbours_A": "1 Zn at 2.63, 1 Zn at 2.65, 1 Zn at 2.66, 1 Zn at 2.67, 1 Zn at 2.69, 1 Zn at 2.70, 1 Zn at 2.73, 1 Zn at 2.75, 1 Zn at 2.81, 1 Zn at 2.84, 1 Zn at 2.89", "height_over_the_clean_slab's_outermost_atom_A": -0.17, "most_displaced_atom_of_the_slab": "Zn, by 2.56 Å, with its neighbours 1 Zn at 2.41, 1 Zn at 2.44, 1 Zn at 2.45, 1 W at 2.66 Å", "place": "in the place of the atom that it pushed out", "adatom's_Bader_charge_e": 0.19, "adatom's_Hirshfeld_moment_muB": 0.0, "change_in_the_work_function_eV": -0.12, "atoms_around_the_adatom_A": "W 0.00 0.00 0.00; Zn 0.47 2.56 0.31; Zn 0.48 -2.60 0.01; Zn -1.38 -1.81 1.37; Zn -1.23 1.07 -2.11; Zn 1.27 1.22 -2.03; Zn -1.27 -1.43 -1.90; Zn 1.24 -1.26 -2.08; Zn -2.73 -0.25 0.05; Zn 2.51 -1.22 0.41; Zn 2.53 1.21 0.44; Zn -1.97 2.11 0.17; Cu 0.01 -0.10 -3.98"}, "other site 1": {"energy_over_the_lowest_site_eV": 0.3, "nearest_neighbours_A": "2 Zn at 2.59, 1 Zn at 2.60, 1 Zn at 2.61", "height_over_the_clean_slab's_outermost_atom_A": 1.6, "most_displaced_atom_of_the_slab": "Zn, by 1.04 Å, with its neighbours 2 Zn at 2.50, 3 Zn at 2.64, 1 Zn at 2.65, 1 Zn at 2.84, 1 Zn at 2.86 Å", "adatom's_Bader_charge_e": 0.12, "adatom's_Hirshfeld_moment_muB": 3.35, "cell's_moment_muB": 3.39, "change_in_the_work_function_eV": -0.37, "atoms_around_the_adatom_A": "W 0.00 0.00 0.00; Zn 1.53 1.27 -1.66; Zn 1.50 -1.32 -1.65; Zn -1.46 1.28 -1.73; Zn -1.46 -1.31 -1.72; Zn 0.10 -0.02 -3.69; Zn -3.72 -0.01 -1.38"}, "other site 2": {"energy_over_the_lowest_site_eV": 0.302, "nearest_neighbours_A": "1 Zn at 2.58, 2 Zn at 2.60, 1 Zn at 2.61", "height_over_the_clean_slab's_outermost_atom_A": 1.6, "most_displaced_atom_of_the_slab": "Zn, by 1.03 Å, with its neighbours 1 Zn at 2.50, 1 Zn at 2.53, 1 Zn at 2.59, 1 Zn at 2.60, 1 Zn at 2.64, 1 Zn at 2.65, 2 Zn at 2.84 Å", "adatom's_Bader_charge_e": 0.12, "adatom's_Hirshfeld_moment_muB": 3.34, "cell's_moment_muB": 3.38, "change_in_the_work_function_eV": -0.36, "atoms_around_the_adatom_A": "W 0.00 0.00 0.00; Zn -1.54 1.25 -1.66; Zn -1.48 -1.35 -1.65; Zn 1.46 1.28 -1.73; Zn 1.46 -1.31 -1.72; Zn -0.09 -0.03 -3.69; Zn 3.72 -0.01 -1.39"}, "other site 3": {"energy_over_the_lowest_site_eV": 0.536, "nearest_neighbours_A": "1 Zn at 2.37, 1 Zn at 2.66, 1 Zn at 2.68, 1 Zn at 2.76, 1 Zn at 2.77, 1 Zn at 2.78, 1 Zn at 2.80", "height_over_the_clean_slab's_outermost_atom_A": 1.49, "most_displaced_atom_of_the_slab": "Zn, by 1.37 Å, with its neighbours 1 Zn at 2.51, 1 Zn at 2.61, 1 Zn at 2.65, 1 Zn at 2.68, 1 Zn at 2.80, 1 W at 2.80 Å", "adatom's_Bader_charge_e": 0.1, "adatom's_Hirshfeld_moment_muB": 2.04, "cell's_moment_muB": 2.12, "change_in_the_work_function_eV": -0.21, "atoms_around_the_adatom_A": "W 0.00 0.00 0.00; Zn -0.51 0.33 -2.29; Zn -1.19 -2.12 -1.09; Zn 2.32 0.13 -1.34; Zn -2.68 -0.03 -0.67; Zn 1.02 2.41 -0.90; Zn 1.32 -2.31 -0.82; Zn -1.47 2.32 -0.56; Zn 0.92 -1.19 -3.73"}, "rearranged structure": {"energy_over_the_lowest_site_eV": -2.723, "nearest_neighbours_A": "1 Zn at 2.45, 1 Zn at 2.58, 1 Zn at 2.59, 4 Zn at 2.71, 4 Zn at 2.74", "height_over_the_clean_slab's_outermost_atom_A": -0.16, "most_displaced_atom_of_the_slab": "Zn, by 2.33 Å, with its neighbours 1 W at 2.45 Å", "adatom's_Bader_charge_e": 0.04, "adatom's_Hirshfeld_moment_muB": 0.0, "change_in_the_work_function_eV": -0.57, "atoms_around_the_adatom_A": "W 0.00 0.00 0.00; Zn -0.01 -0.01 2.45; Zn 2.57 0.01 0.22; Zn -2.58 0.00 0.21; Zn 1.25 1.24 -2.05; Zn -1.26 1.25 -2.05; Zn 1.25 -1.25 -2.05; Zn -1.25 -1.25 -2.05; Zn -1.25 2.40 0.38; Zn 1.26 -2.41 0.37; Zn -1.25 -2.41 0.37; Zn 1.26 2.41 0.37; Cu 0.00 0.00 -3.97"}}, "in_the_other_searches": {"PBEsol": {"lowest site": {"nearest_neighbours_A": "1 Zn at 2.45, 1 Zn at 2.49, 1 Zn at 2.50, 2 Zn at 2.67, 1 Zn at 2.79", "size_of_the_adatom's_moment_muB": 0.97}, "saddle of the easiest hop": {"nearest_neighbours_A": "1 Zn at 2.33, 1 Zn at 2.64, 1 Zn at 2.66, 2 Zn at 2.73, 1 Zn at 2.75, 1 Zn at 2.76", "size_of_the_adatom's_moment_muB": 0.29}}, "RPBE": {"lowest site": {"nearest_neighbours_A": "1 Zn at 2.51, 2 Zn at 2.57, 2 Zn at 2.73, 1 Zn at 2.76", "size_of_the_adatom's_moment_muB": 1.74}}}, "clean_surface": {"work_function_eV": {"r²SCAN+rVV10": 4.56, "PBEsol": 4.51, "RPBE": 4.21}, "top_layer's_d_band_centre_from_the_Fermi_level_eV": {"r²SCAN+rVV10": {"Zn": -7.66}}}, "free_atom": {"moment_muB": {"r²SCAN+rVV10": 6.0, "PBEsol": 6.0, "RPBE": 6.0}, "note": "Each is that method's lowest state, while the real atom has 4 unpaired electrons (by ASE's table)."}, "notes_on_the_results": {"doubts": ["The search in PBEsol ended with a site or path that DFT hadn't converged and that might change a barrier.", "r²SCAN+rVV10 converged on a lower minimum than the one given, which the search's last paths don't include, so it may have missed a lower site.", "PBEsol converged on a lower minimum than the one given, which the search's last paths don't include, so it may have missed a lower site.", "RPBE converged on a lower minimum than the one given, which the search's last paths don't include, so it may have missed a lower site.", "The search met a structure in which the atom has gone beneath the surface, or displaced or reacted with its atoms, and which is 2.72 eV lower in r²SCAN+rVV10, 2.88 eV lower in PBEsol and 2.78 eV lower in RPBE. So any barriers are those of a metastable adatom, and the barrier to that structure, which wasn't calculated, may be lower.", "In r²SCAN+rVV10, PBEsol and RPBE a path between sites that is lower than the hop leads down into a rearranged structure, on the corrected potential. It wasn't counted as a hop, so the atom may well sink or react before it hops, and no rates are given.", "At the saddle of the hop an atom far from the adatom has moved by 1.0 Å, so its energy probably depends on the cell's size.", "At the saddle of the exchange an atom far from the adatom has moved by 1.0 Å, so its energy probably depends on the cell's size.", "At the rearranged structure an atom far from the adatom has moved by 1.6 Å, so its energy probably depends on the cell's size.", "The methods give the adatom unlike spins at its lowest site, with 2.4 μB in r²SCAN+rVV10, 1.0 μB in PBEsol and 1.7 μB in RPBE."]}, "run_times": ["r²SCAN+rVV10 relaxation of a bulk metal in the DFT code (1 atoms): 8 s on 8 vCPUs (AMD EPYC).", "r²SCAN+rVV10 relaxation of a clean slab (96 atoms): 544 s on 16 vCPUs (AMD EPYC).", "search for sites and paths on the learned potential PET-MAD-S v1.6.0 (97 atoms): 304 s on 8 vCPUs (Intel Xeon).", "r²SCAN+rVV10 single points that steer the search in the DFT code, 35 runs (97 atoms): 206 to 691 s each on 16 vCPUs (AMD EPYC, AMD EPYC 9755, Intel Xeon, Intel Xeon 6975P-C).", "search for sites and paths on the learned potential PET-OMat-S v1.0.0, corrected to the DFT points so far, 33 runs (97 atoms): 396 to 3,037 s each on 8 vCPUs (AMD EPYC, Intel Xeon).", "r²SCAN+rVV10 points that settle a minimum, and its search for lower states, in the DFT code, 9 runs (97 atoms): 631 to 3,211 s each on 16 vCPUs (AMD EPYC, Intel Xeon).", "r²SCAN+rVV10 points that settle a saddle, and its search for lower states, in the DFT code, 18 runs (97 atoms): 466 to 4,116 s each on 16 vCPUs (AMD EPYC, Intel Xeon).", "search for sites and paths on the learned potential PET-OMat-S v1.0.0, corrected to the DFT points so far, 34 runs (97 atoms): 845 to 3,035 s each on 16 vCPUs (AMD EPYC, Intel Xeon).", "r²SCAN+rVV10 points that settle a saddle, and its search for lower states, in the DFT code, 18 runs (97 atoms): 38 to 263 s each on one H100.", "r²SCAN+rVV10 points that settle a minimum, and its search for lower states, in the DFT code, 10 runs (97 atoms): 40 to 93 s each on one H100.", "r²SCAN+rVV10 single points that steer the search in the DFT code, 14 runs (97 atoms): 12 to 30 s each on one H100.", "r²SCAN+rVV10 single point of a clean slab, with the search for lower states, in the DFT code (96 atoms): 673 s on 16 vCPUs (AMD EPYC).", "r²SCAN+rVV10 states of a free atom in the DFT code (1 atoms): 31 s on 8 vCPUs (AMD EPYC).", "PBEsol relaxation of a bulk metal in the DFT code (1 atoms): 7 s on 8 vCPUs (AMD EPYC).", "PBEsol relaxation of a clean slab, 2 runs (96 atoms): 15 to 263 s each on 16 vCPUs (AMD EPYC).", "PBEsol single point of a clean slab, with the search for lower states, in the DFT code (96 atoms): 383 s on 16 vCPUs (Intel Xeon).", "PBEsol states of a free atom in the DFT code (1 atoms): 13 s on 8 vCPUs (AMD EPYC).", "PBEsol points that settle a saddle, and its search for lower states, in the DFT code, 35 runs (97 atoms): 30 to 119 s each on one H100.", "PBEsol points that settle a minimum, and its search for lower states, in the DFT code, 15 runs (97 atoms): 41 to 85 s each on one H100.", "PBEsol single points that steer the search in the DFT code, 41 runs (97 atoms): 11 to 30 s each on one H100.", "RPBE relaxation of a bulk metal in the DFT code (1 atoms): 6 s on 8 vCPUs (AMD EPYC).", "RPBE relaxation of a clean slab, 2 runs (96 atoms): 26 to 296 s each on 16 vCPUs (AMD EPYC).", "RPBE single point of a clean slab, with the search for lower states, in the DFT code (96 atoms): 585 s on 16 vCPUs (AMD EPYC).", "RPBE states of a free atom in the DFT code (1 atoms): 13 s on 8 vCPUs (AMD EPYC).", "RPBE points that settle a saddle, and its search for lower states, in the DFT code, 25 runs (97 atoms): 39 to 87 s each on one H100.", "RPBE points that settle a minimum, and its search for lower states, in the DFT code, 13 runs (97 atoms): 28 to 124 s each on one H100.", "RPBE single points that steer the search in the DFT code, 20 runs (97 atoms): 12 to 27 s each on one H100.", "r²SCAN+rVV10 relaxation of a clean slab (96 atoms): 19 s on one H100.", "r²SCAN+rVV10 single point of a clean slab, with the search for lower states, in the DFT code (96 atoms): 31 s on one H100.", "PBEsol relaxation of a clean slab (96 atoms): 13 s on one H100.", "PBEsol single point of a clean slab, with the search for lower states, in the DFT code (96 atoms): 25 s on one H100.", "RPBE relaxation of a clean slab (96 atoms): 17 s on one H100.", "RPBE single point of a clean slab, with the search for lower states, in the DFT code (96 atoms): 26 s on one H100."]}